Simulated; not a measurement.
{"formula": "NaPtIrO6", "space_group": "P-31c", "property": "band gap", "method": {"name": "HSE06, without phonons or spin–orbit coupling", "program": "dft", "known_error": "In our one test on a magnet of a 4d or 5d metal HSE06's gap was about 2 eV wider than the measured one, and in 44 magnetic insulators of 3d metals it missed by 0.7 eV on average."}, "notes": ["HSE06 with spin–orbit coupling isn't set up here for magnets.", "Spin–orbit coupling, which is left out, may change this gap.", "An atomic sphere holds only a third to three quarters of a 4d or 5d ion's spin.", "The remaining notes are on the crystal's structure and ground state.", "Without a U, r²SCAN can turn an insulating oxide or halide with moments into a metal.", "The magnetic orders were compared without spin–orbit coupling, which is strong on Ir, and can change which is lowest.", "r²SCAN can give a metal moments that are too large, or that the real one lacks, and can choose the wrong order."], "caution": "Some of these results are doubtful; see the notes after them.", "structure": {"cell": {"a": 5.225, "c": 9.866}, "sites": [["Na", "2b", 0, 0, 0], ["Pt", "2c", "1/3", "2/3", 0.25], ["Ir", "2d", "2/3", "1/3", 0.25], ["O", "12i", 0.0083, 0.379, 0.6446]], "relaxed_in": "r²SCAN", "starting_structure": "a calculated one from the Alexandria database"}, "values": {"band_gap_eV": 0.27, "gap_type": "indirect", "valence_top_at": "L", "conduction_bottom_at": "Γ", "least_direct_gap_eV": 0.42, "least_direct_gap_at": "L", "band_gap_with_spin_orbit_eV": null, "sizes_of_the_largest_moments_within_atomic_spheres_μB": {"Ir": 0.67, "O": 0.24}}, "ground_state": {"method": "r²SCAN", "program": "dft", "energy_above_hull_meV_per_atom": 66, "band_gap_eV": 0.0, "band_gap_with_spin_orbit_eV": 0.0, "magnetic_order": "antiferromagnetic", "kind_of_order_is_decided_in_this_method": false}, "notes_on_the_results": {"notes": ["HSE06 can hold up moments and open a false gap in a compound of a 4d or 5d metal that is really a metal, as many ruthenates and molybdates are.", "The remaining notes are on the crystal's structure and ground state.", "The magnetic order is undecided, since the lowest states are too close to rank with confidence.", "A distortion to a lower symmetry shifts atoms by up to 0.02 Å, which is averaged out in the structure that is given."]}, "run_times": {"this_property": ["HSE06 single point with band energies, 3 runs (18 atoms, 75 k-points, spin-polarised): from 3.8 min (bands at 5 k-points) to 6.3 min (bands at 12 k-points) on 16 vCPUs (Intel Xeon), summing to 15 min.", "PBEsol+U single point, 4 runs (18 atoms, 12 k-points, spin-polarised): 11 to 37 s each on 4 vCPUs (Intel Xeon), summing to 80 s.", "PBEsol+U search for the lowest filling of the orbitals (18 atoms, 12 k-points, spin-polarised, light settings): 47 s on 4 vCPUs (Intel Xeon).", "Together these used 4.1 vCPU-hours."]}}